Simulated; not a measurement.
{"material": "amorphous Ga₀.₈Ti₀.₂O₁.₆ on 4H-SiC", "family": "amorphous insulators on GaN and silicon carbide", "design": {"channel": "4H-SiC", "host": "Ga", "guest": "Ti", "share": 0.2, "nitrogen": 0}, "what": "one periodic stack of amorphous Ga₀.₈Ti₀.₂O₁.₆ and 4H-SiC(0001), with two interfaces", "formula": "Ga32Ti8C120H24O76Si120", "method": "Quenched from the melt with the learned potential PET-MAD, and partly relaxed in r²SCAN with the channel's inner planes held. The barriers use this stack's line-up, HSE06 edges for the channel, and dielectric-dependent PBE0 edges for the vibrating glass. The channel is two mirrored halves, whose backs are capped with hydrogen and face each other across a gap.", "check_against_measurements": {"summary": "Barriers for holes were compared with 18 photoemission values from three groups, mostly of simple oxides on GaN. A change of insulator within one group's values was 0.63 eV off, against 1.03 eV for predicting no change, but among the metal oxides alone it was hardly better than predicting no change. Barriers for electrons failed the same check (1.6 eV off, no better than no change), and oxynitrides, the interface's own dipole and the other properties are unchecked.", "properties": {"barrier for holes": {"bar": "missed, with an error in a change of 0.63 eV, where 0.5 was allowed and predicting no change gives 1.03", "least_change_taken_as_resolved": "0.65 eV"}}, "failed": {"barrier for electrons": "an error in a change of 1.63 eV, against a bar of 0.50 and 1.60 for predicting no change"}}, "known_limit": "Against 12 measured cases on GaN and SiC, ten of this method's conduction edges were within about 0.8 eV, as often high as low. MgO's was about 3 eV too low, and that of an oxide of Al and Ti 1.5 eV too high. So a change in the barrier for electrons between insulators was no better than predicting none.", "caveats": ["By our own rule, a cell is partly crystallised if its cations' strongest Bragg peak is over half a perfect crystal's. Glassy ones have 0.15 to 0.4 of it, and some lie between.", "The hybrid's gaps of these glasses can miss those of real films by about 2 eV either way. Silica's is 9.9 eV against a measured 8.9 (Afanas'ev and Stesmans, 2000), and MgO's barriers on GaN are 2.3 eV for holes and 0.1 for electrons, against a measured 1.2 and 2.8 (Supardan and colleagues, 2019)."], "quench_ps": 13.8, "partly_crystallised": false, "strongest_bragg_peak_of_the_cations": 0.389, "barriers_ev": {"electrons": -0.397, "holes": 2.273}, "r2scan_gap_at_one_k_point_ev": 1.798, "largest_force_left_ev_angstrom": 0.244, "structure_from_learned_potential": {"lattice_angstrom": [[9.228, 5.328, 0.0], [-9.228, 5.328, 0.0], [0.0, 0.0, 45.209]], "sites_fractional": [["Si", 0.002, 0.5005, 0.6054], ["Si", 0.1634, 0.8335, 0.6078], ["Si", 0.0007, 0.0009, 0.6062], ["Si", 0.1674, 0.3377, 0.6053], ["Si", 0.34, 0.6706, 0.605], ["Si", 0.3289, 0.1674, 0.6076], ["Si", 0.5001, 0.5002, 0.6075], ["Si", 0.674, 0.8394, 0.6071], ["Si", 0.5036, 0.0026, 0.6056], ["Si", 0.6653, 0.3314, 0.607], ["Si", 0.8386, 0.6665, 0.6058], ["Si", 0.8363, 0.173, 0.6076], ["C", 0.1696, 0.6691, 0.5931], ["C", 0.3324, 0.0009, 0.5939], ["C", 0.166, 0.169, 0.5923], ["C", 0.3361, 0.5026, 0.5917], ["C", 0.5054, 0.8357, 0.5922], ["C", 0.4987, 0.3326, 0.5935], ["C", 0.6692, 0.6684, 0.594], ["C", 0.8359, 0.0048, 0.593], ["C", 0.6687, 0.1684, 0.592], ["C", 0.8338, 0.4978, 0.5922], ["C", 0.0011, 0.835, 0.5917], ["C", 0.0015, 0.3356, 0.5917], ["Si", 0.1669, 0.6671, 0.5507], ["Si", 0.3328, 0.0004, 0.5513], ["Si", 0.1666, 0.167, 0.5506], ["Si", 0.3339, 0.5003, 0.5504], ["Si", 0.5013, 0.8336, 0.5504], ["Si", 0.4995, 0.3329, 0.5512], ["Si", 0.6669, 0.6669, 0.5513], ["Si", 0.8335, 0.0009, 0.5509], ["Si", 0.6672, 0.1672, 0.5507], ["Si", 0.8332, 0.4991, 0.5505], ["Si", 0.0003, 0.8337, 0.5505], ["Si", 0.9998, 0.3334, 0.5503], ["C", 0.1667, 0.5, 0.5367], ["C", 0.3333, 0.8333, 0.5367], ["C", 0.1667, 1.0, 0.5367], ["C", 0.3333, 0.3333, 0.5367], ["C", 0.5, 0.6667, 0.5367], ["C", 0.5, 0.1667, 0.5367], ["C", 0.6667, 0.5, 0.5367], ["C", 0.8333, 0.8333, 0.5367], ["C", 0.6667, 1.0, 0.5367], ["C", 0.8333, 0.3333, 0.5367], ["C", 0.0, 0.6667, 0.5367], ["C", 0.0, 0.1667, 0.5367], ["Si", 0.1667, 0.5, 0.4948], ["Si", 0.3333, 0.8333, 0.4948], ["Si", 0.1667, 1.0, 0.4948], ["Si", 0.3333, 0.3333, 0.4948], ["Si", 0.5, 0.6667, 0.4948], ["Si", 0.5, 0.1667, 0.4948], ["Si", 0.6667, 0.5, 0.4948], ["Si", 0.8333, 0.8333, 0.4948], ["Si", 0.6667, 1.0, 0.4948], ["Si", 0.8333, 0.3333, 0.4948], ["Si", 0.0, 0.6667, 0.4948], ["Si", 0.0, 0.1667, 0.4948], ["C", 0.1667, 0.6667, 0.4808], ["C", 0.3333, 0.0, 0.4808], ["C", 0.1667, 0.1667, 0.4808], ["C", 0.3333, 0.5, 0.4808], ["C", 0.5, 0.8333, 0.4808], ["C", 0.5, 0.3333, 0.4808], ["C", 0.6667, 0.6667, 0.4808], ["C", 0.8333, 0.0, 0.4808], ["C", 0.6667, 0.1667, 0.4808], ["C", 0.8333, 0.5, 0.4808], ["C", 0.0, 0.8333, 0.4808], ["C", 0.0, 0.3333, 0.4808], ["Si", 0.1667, 0.6667, 0.4391], ["Si", 0.3333, 0.0, 0.4391], ["Si", 0.1667, 0.1667, 0.4391], ["Si", 0.3333, 0.5, 0.4391], ["Si", 0.5, 0.8333, 0.4391], ["Si", 0.5, 0.3333, 0.4391], ["Si", 0.6667, 0.6667, 0.4391], ["Si", 0.8333, 0.0, 0.4391], ["Si", 0.6667, 0.1667, 0.4391], ["Si", 0.8333, 0.5, 0.4391], ["Si", 0.0, 0.8333, 0.4391], ["Si", 0.0, 0.3333, 0.4391], ["C", 1.0, 0.5, 0.4253], ["C", 0.1667, 0.8333, 0.4253], ["C", 0.0, 0.0, 0.4253], ["C", 0.1667, 0.3333, 0.4253], ["C", 0.3333, 0.6667, 0.4253], ["C", 0.3333, 0.1667, 0.4253], ["C", 0.5, 0.5, 0.4253], ["C", 0.6667, 0.8333, 0.4253], ["C", 0.5, 1.0, 0.4253], ["C", 0.6667, 0.3333, 0.4253], ["C", 0.8333, 0.6667, 0.4253], ["C", 0.8333, 0.1667, 0.4253], ["Si", 1.0, 0.5, 0.3834], ["Si", 0.1667, 0.8333, 0.3834], ["Si", 0.0, 0.0, 0.3834], ["Si", 0.1667, 0.3333, 0.3834], ["Si", 0.3333, 0.6667, 0.3834], ["Si", 0.3333, 0.1667, 0.3834], ["Si", 0.5, 0.5, 0.3834], ["Si", 0.6667, 0.8333, 0.3834], ["Si", 0.5, 1.0, 0.3834], ["Si", 0.6667, 0.3333, 0.3834], ["Si", 0.8333, 0.6667, 0.3834], ["Si", 0.8333, 0.1667, 0.3834], ["C", 0.1667, 0.6667, 0.3694], ["C", 0.3333, 0.0, 0.3694], ["C", 0.1667, 0.1667, 0.3694], ["C", 0.3333, 0.5, 0.3694], ["C", 0.5, 0.8333, 0.3694], ["C", 0.5, 0.3333, 0.3694], ["C", 0.6667, 0.6667, 0.3694], ["C", 0.8333, 0.0, 0.3694], ["C", 0.6667, 0.1667, 0.3694], ["C", 0.8333, 0.5, 0.3694], ["C", 0.0, 0.8333, 0.3694], ["C", 0.0, 0.3333, 0.3694], ["H", 0.1667, 0.6667, 0.3458], ["H", 0.3333, 0.0, 0.3458], ["H", 0.1667, 0.1667, 0.3458], ["H", 0.3333, 0.5, 0.3458], ["H", 0.5, 0.8333, 0.3458], ["H", 0.5, 0.3333, 0.3458], ["H", 0.6667, 0.6667, 0.3458], ["H", 0.8333, 0.0, 0.3458], ["H", 0.6667, 0.1667, 0.3458], ["H", 0.8333, 0.5, 0.3458], ["H", 0.0, 0.8333, 0.3458], ["H", 0.0, 0.3333, 0.3458], ["Si", 0.0015, 0.5021, 0.9996], ["Si", 0.1687, 0.8369, 0.0004], ["Si", 0.997, 0.0021, 0.001], ["Si", 0.1669, 0.337, 0.0006], ["Si", 0.3303, 0.671, 0.9981], ["Si", 0.3308, 0.1698, 0.0007], ["Si", 0.4998, 0.5042, 0.0002], ["Si", 0.6663, 0.8389, 0.9991], ["Si", 0.4974, 0.007, 0.0002], ["Si", 0.6658, 0.3363, 0.0001], ["Si", 0.8333, 0.6743, 0.9982], ["Si", 0.8295, 0.1697, 0.0004], ["C", 0.1654, 0.6695, 0.0141], ["C", 0.3312, 0.0037, 0.0148], ["C", 0.1644, 0.1691, 0.0143], ["C", 0.3323, 0.5044, 0.0135], ["C", 0.499, 0.8377, 0.0126], ["C", 0.4987, 0.3358, 0.0138], ["C", 0.6676, 0.6723, 0.0136], ["C", 0.8314, 0.0036, 0.0138], ["C", 0.6656, 0.1703, 0.0146], ["C", 0.8338, 0.5059, 0.0123], ["C", 1.0, 0.8362, 0.0133], ["C", 0.9982, 0.3346, 0.0139], ["Si", 0.1666, 0.667, 0.0555], ["Si", 0.333, 0.0005, 0.056], ["Si", 0.1663, 0.1671, 0.0559], ["Si", 0.3331, 0.5012, 0.0553], ["Si", 0.4997, 0.8338, 0.0549], ["Si", 0.4998, 0.3336, 0.0556], ["Si", 0.6671, 0.6678, 0.0553], ["Si", 0.8326, 0.0005, 0.0557], ["Si", 0.6665, 0.1671, 0.0559], ["Si", 0.8335, 0.5016, 0.0549], ["Si", 0.9998, 0.8333, 0.0555], ["Si", 0.9997, 0.3335, 0.0556], ["C", 0.1667, 0.5, 0.0695], ["C", 0.3333, 0.8333, 0.0695], ["C", 0.1667, 1.0, 0.0695], ["C", 0.3333, 0.3333, 0.0695], ["C", 0.5, 0.6667, 0.0695], ["C", 0.5, 0.1667, 0.0695], ["C", 0.6667, 0.5, 0.0695], ["C", 0.8333, 0.8333, 0.0695], ["C", 0.6667, 1.0, 0.0695], ["C", 0.8333, 0.3333, 0.0695], ["C", 0.0, 0.6667, 0.0695], ["C", 0.0, 0.1667, 0.0695], ["Si", 0.1667, 0.5, 0.1114], ["Si", 0.3333, 0.8333, 0.1114], ["Si", 0.1667, 1.0, 0.1114], ["Si", 0.3333, 0.3333, 0.1114], ["Si", 0.5, 0.6667, 0.1114], ["Si", 0.5, 0.1667, 0.1114], ["Si", 0.6667, 0.5, 0.1114], ["Si", 0.8333, 0.8333, 0.1114], ["Si", 0.6667, 1.0, 0.1114], ["Si", 0.8333, 0.3333, 0.1114], ["Si", 0.0, 0.6667, 0.1114], ["Si", 0.0, 0.1667, 0.1114], ["C", 0.1667, 0.6667, 0.1253], ["C", 0.3333, 0.0, 0.1253], ["C", 0.1667, 0.1667, 0.1253], ["C", 0.3333, 0.5, 0.1253], ["C", 0.5, 0.8333, 0.1253], ["C", 0.5, 0.3333, 0.1253], ["C", 0.6667, 0.6667, 0.1253], ["C", 0.8333, 0.0, 0.1253], ["C", 0.6667, 0.1667, 0.1253], ["C", 0.8333, 0.5, 0.1253], ["C", 0.0, 0.8333, 0.1253], ["C", 0.0, 0.3333, 0.1253], ["Si", 0.1667, 0.6667, 0.1671], ["Si", 0.3333, 0.0, 0.1671], ["Si", 0.1667, 0.1667, 0.1671], ["Si", 0.3333, 0.5, 0.1671], ["Si", 0.5, 0.8333, 0.1671], ["Si", 0.5, 0.3333, 0.1671], ["Si", 0.6667, 0.6667, 0.1671], ["Si", 0.8333, 0.0, 0.1671], ["Si", 0.6667, 0.1667, 0.1671], ["Si", 0.8333, 0.5, 0.1671], ["Si", 0.0, 0.8333, 0.1671], ["Si", 0.0, 0.3333, 0.1671], ["C", 1.0, 0.5, 0.1809], ["C", 0.1667, 0.8333, 0.1809], ["C", 0.0, 0.0, 0.1809], ["C", 0.1667, 0.3333, 0.1809], ["C", 0.3333, 0.6667, 0.1809], ["C", 0.3333, 0.1667, 0.1809], ["C", 0.5, 0.5, 0.1809], ["C", 0.6667, 0.8333, 0.1809], ["C", 0.5, 1.0, 0.1809], ["C", 0.6667, 0.3333, 0.1809], ["C", 0.8333, 0.6667, 0.1809], ["C", 0.8333, 0.1667, 0.1809], ["Si", 1.0, 0.5, 0.2228], ["Si", 0.1667, 0.8333, 0.2228], ["Si", 0.0, 0.0, 0.2228], ["Si", 0.1667, 0.3333, 0.2228], ["Si", 0.3333, 0.6667, 0.2228], ["Si", 0.3333, 0.1667, 0.2228], ["Si", 0.5, 0.5, 0.2228], ["Si", 0.6667, 0.8333, 0.2228], ["Si", 0.5, 1.0, 0.2228], ["Si", 0.6667, 0.3333, 0.2228], ["Si", 0.8333, 0.6667, 0.2228], ["Si", 0.8333, 0.1667, 0.2228], ["C", 0.1667, 0.6667, 0.2367], ["C", 0.3333, 0.0, 0.2367], ["C", 0.1667, 0.1667, 0.2367], ["C", 0.3333, 0.5, 0.2367], ["C", 0.5, 0.8333, 0.2367], ["C", 0.5, 0.3333, 0.2367], ["C", 0.6667, 0.6667, 0.2367], ["C", 0.8333, 0.0, 0.2367], ["C", 0.6667, 0.1667, 0.2367], ["C", 0.8333, 0.5, 0.2367], ["C", 0.0, 0.8333, 0.2367], ["C", 0.0, 0.3333, 0.2367], ["H", 0.1667, 0.6667, 0.2604], ["H", 0.3333, 0.0, 0.2604], ["H", 0.1667, 0.1667, 0.2604], ["H", 0.3333, 0.5, 0.2604], ["H", 0.5, 0.8333, 0.2604], ["H", 0.5, 0.3333, 0.2604], ["H", 0.6667, 0.6667, 0.2604], ["H", 0.8333, 0.0, 0.2604], ["H", 0.6667, 0.1667, 0.2604], ["H", 0.8333, 0.5, 0.2604], ["H", 0.0, 0.8333, 0.2604], ["H", 0.0, 0.3333, 0.2604], ["O", 0.5602, 0.8444, 0.8717], ["Ga", 0.1442, 0.1572, 0.9427], ["Ti", 0.3402, 0.0212, 0.9374], ["O", 0.1402, 0.2661, 0.8114], ["Ga", 0.9698, 0.53, 0.8956], ["O", 0.0305, 0.7547, 0.8039], ["O", 0.5085, 0.5105, 0.9649], ["Ga", 0.4644, 0.1744, 0.8331], ["O", 0.5105, 0.9901, 0.6409], ["O", 0.6858, 0.8548, 0.6444], ["O", 0.4071, 0.5737, 0.8378], ["O", 0.325, 0.2575, 0.6963], ["Ga", 0.5934, 0.5577, 0.7664], ["O", 0.0173, 0.4969, 0.9638], ["Ga", 0.0564, 0.8007, 0.7617], ["O", 0.1895, 0.5852, 0.8033], ["O", 0.7805, 0.3115, 0.7464], ["Ga", 0.9809, 0.8361, 0.931], ["O", 0.5991, 0.6212, 0.9064], ["O", 0.0072, 0.4968, 0.6428], ["O", 0.1633, 0.012, 0.9216], ["O", 0.9891, 0.0008, 0.9642], ["Ga", 0.5189, 0.8313, 0.7651], ["Ga", 0.0363, 0.3654, 0.9372], ["O", 0.5679, 0.1727, 0.7999], ["O", 0.05, 0.0788, 0.6954], ["Ti", 0.331, 0.2662, 0.7362], ["Ga", 0.3912, 0.5867, 0.7185], ["O", 0.6651, 0.322, 0.643], ["O", 0.7799, 0.9608, 0.7096], ["O", 0.4626, 0.8751, 0.6934], ["Ga", 0.6916, 0.7775, 0.8834], ["O", 0.4252, 0.4629, 0.7406], ["O", 0.1658, 0.4122, 0.7628], ["O", 0.1598, 0.1354, 0.7579], ["O", 0.6238, 0.7433, 0.7556], ["Ga", 0.8197, 0.3356, 0.6638], ["O", 0.9022, 0.3195, 0.805], ["O", 0.8458, 0.8836, 0.9118], ["O", 0.9702, 0.5568, 0.8561], ["O", 0.86, 0.6579, 0.641], ["Ga", 0.2788, 0.4605, 0.8046], ["O", 0.1802, 0.8431, 0.9639], ["O", 0.4486, 0.4554, 0.7954], ["O", 0.3384, 0.7002, 0.7421], ["O", 0.9596, 0.9713, 0.8113], ["O", 0.3208, 0.6758, 0.9626], ["Ga", 0.1794, 0.5383, 0.6634], ["Ga", 0.4198, 0.06, 0.7712], ["O", 0.1145, 0.8641, 0.6989], ["Ga", 0.4343, 0.7624, 0.8385], ["O", 0.8456, 0.1927, 0.6434], ["Ga", 0.202, 0.0558, 0.6777], ["Ga", 0.8745, 0.9504, 0.6731], ["O", 0.8376, 0.3538, 0.9142], ["O", 0.6797, 0.8449, 0.9622], ["O", 0.3041, 0.0787, 0.8073], ["Ti", 0.6846, 0.2173, 0.935], ["Ga", 0.5194, 0.7788, 0.6672], ["O", 0.4888, 0.0303, 0.9648], ["Ga", 0.7364, 0.7494, 0.7201], ["Ga", 0.0062, 0.2627, 0.7826], ["O", 0.8775, 0.5003, 0.6899], ["Ga", 0.744, 0.2733, 0.7853], ["O", 0.1636, 0.3266, 0.9639], ["Ga", 0.8228, 0.021, 0.935], ["Ga", 0.9826, 0.0364, 0.734], ["O", 0.262, 0.4723, 0.6904], ["Ga", 0.8322, 0.4871, 0.7291], ["Ti", 0.9861, 0.7052, 0.6722], ["O", 0.3096, 0.1741, 0.6439], ["O", 0.173, 0.3574, 0.6416], ["Ti", 0.5074, 0.9732, 0.8911], ["O", 0.023, 0.6978, 0.9173], ["O", 0.6779, 0.0455, 0.915], ["O", 0.8956, 0.1313, 0.7535], ["O", 0.8171, 0.1665, 0.9634], ["O", 0.3617, 0.0385, 0.6931], ["O", 0.7186, 0.5676, 0.7364], ["Ga", 0.5296, 0.0686, 0.6767], ["O", 0.3371, 0.8688, 0.9151], ["O", 0.4559, 0.22, 0.7492], ["Ti", 0.5634, 0.5301, 0.8312], ["O", 0.0016, 0.9964, 0.6421], ["O", 0.1648, 0.6693, 0.6895], ["O", 0.3497, 0.674, 0.6423], ["O", 0.4879, 0.4964, 0.6434], ["O", 0.3127, 0.1624, 0.9642], ["O", 0.4848, 0.8483, 0.803], ["Ti", 0.1069, 0.6629, 0.8297], ["Ga", 0.8649, 0.7787, 0.8149], ["O", 0.1314, 0.5249, 0.9119], ["O", 0.2566, 0.896, 0.753], ["O", 0.9263, 0.8524, 0.7489], ["O", 0.5029, 0.1466, 0.9154], ["O", 0.7064, 0.1882, 0.6935], ["O", 0.1452, 0.8257, 0.6437], ["O", 0.4914, 0.0639, 0.8602], ["O", 0.7161, 0.6, 0.8003], ["O", 0.5259, 0.3604, 0.8455], ["O", 0.8312, 0.6963, 0.9613], ["Ga", 0.1444, 0.0979, 0.8006], ["O", 0.0048, 0.1872, 0.9216], ["Ga", 0.7404, 0.1106, 0.728], ["Ga", 0.1891, 0.6897, 0.9374], ["Ga", 0.644, 0.6625, 0.9441], ["O", 0.0154, 0.6142, 0.7493], ["O", 0.5683, 0.0137, 0.7512], ["O", 0.671, 0.3282, 0.9642], ["Ti", 0.2768, 0.8429, 0.7089], ["Ga", 0.3282, 0.3659, 0.6641], ["O", 0.2673, 0.7646, 0.8502], ["Ga", 0.16, 0.5795, 0.7616], ["O", 0.8546, 0.7729, 0.6877], ["O", 0.5569, 0.6801, 0.6967], ["O", 0.7294, 0.716, 0.8478]]}, "structure_after_r2scan": {"lattice_angstrom": [[9.228, 5.328, 0.0], [-9.228, 5.328, 0.0], [0.0, 0.0, 45.209]], "sites_fractional": [["Si", 0.0015, 0.499, 0.6058], ["Si", 0.1649, 0.8369, 0.609], ["Si", 0.998, 0.9991, 0.6056], ["Si", 0.1671, 0.3334, 0.6047], ["Si", 0.3383, 0.6676, 0.605], ["Si", 0.3309, 0.1659, 0.6058], ["Si", 0.4998, 0.4993, 0.6068], ["Si", 0.6724, 0.8351, 0.6071], ["Si", 0.502, 0.0012, 0.6057], ["Si", 0.666, 0.3308, 0.6066], ["Si", 0.84, 0.6629, 0.6058], ["Si", 0.835, 0.1706, 0.6069], ["C", 0.1689, 0.6702, 0.5941], ["C", 0.3321, 0.9993, 0.5933], ["C", 0.1654, 0.166, 0.5919], ["C", 0.335, 0.5002, 0.5913], ["C", 0.5043, 0.8337, 0.5927], ["C", 0.4995, 0.3329, 0.5931], ["C", 0.6702, 0.6659, 0.594], ["C", 0.8334, 0.0021, 0.5928], ["C", 0.6674, 0.1665, 0.5919], ["C", 0.8339, 0.4959, 0.5918], ["C", 0.0012, 0.8338, 0.5922], ["C", 0.0019, 0.3343, 0.5918], ["Si", 0.1669, 0.6678, 0.5511], ["Si", 0.3323, 0.9995, 0.551], ["Si", 0.1662, 0.1664, 0.5503], ["Si", 0.3336, 0.4999, 0.5501], ["Si", 0.5013, 0.8334, 0.5506], ["Si", 0.4999, 0.3331, 0.5509], ["Si", 0.6673, 0.6664, 0.5511], ["Si", 0.8328, 0.0003, 0.5508], ["Si", 0.667, 0.1668, 0.5506], ["Si", 0.8333, 0.4987, 0.5504], ["Si", 0.0006, 0.8333, 0.5507], ["Si", 0.9999, 0.3334, 0.5503], ["C", 0.1667, 0.5, 0.5367], ["C", 0.3333, 0.8333, 0.5367], ["C", 0.1667, 1.0, 0.5367], ["C", 0.3333, 0.3333, 0.5367], ["C", 0.5, 0.6667, 0.5367], ["C", 0.5, 0.1667, 0.5367], ["C", 0.6667, 0.5, 0.5367], ["C", 0.8333, 0.8333, 0.5367], ["C", 0.6667, 1.0, 0.5367], ["C", 0.8333, 0.3333, 0.5367], ["C", 0.0, 0.6667, 0.5367], ["C", 0.0, 0.1667, 0.5367], ["Si", 0.1667, 0.5, 0.4948], ["Si", 0.3333, 0.8333, 0.4948], ["Si", 0.1667, 1.0, 0.4948], ["Si", 0.3333, 0.3333, 0.4948], ["Si", 0.5, 0.6667, 0.4948], ["Si", 0.5, 0.1667, 0.4948], ["Si", 0.6667, 0.5, 0.4948], ["Si", 0.8333, 0.8333, 0.4948], ["Si", 0.6667, 1.0, 0.4948], ["Si", 0.8333, 0.3333, 0.4948], ["Si", 0.0, 0.6667, 0.4948], ["Si", 0.0, 0.1667, 0.4948], ["C", 0.1667, 0.6667, 0.4808], ["C", 0.3333, 0.0, 0.4808], ["C", 0.1667, 0.1667, 0.4808], ["C", 0.3333, 0.5, 0.4808], ["C", 0.5, 0.8333, 0.4808], ["C", 0.5, 0.3333, 0.4808], ["C", 0.6667, 0.6667, 0.4808], ["C", 0.8333, 0.0, 0.4808], ["C", 0.6667, 0.1667, 0.4808], ["C", 0.8333, 0.5, 0.4808], ["C", 0.0, 0.8333, 0.4808], ["C", 0.0, 0.3333, 0.4808], ["Si", 0.1667, 0.6667, 0.4391], ["Si", 0.3333, 0.0, 0.4391], ["Si", 0.1667, 0.1667, 0.4391], ["Si", 0.3333, 0.5, 0.4391], ["Si", 0.5, 0.8333, 0.4391], ["Si", 0.5, 0.3333, 0.4391], ["Si", 0.6667, 0.6667, 0.4391], ["Si", 0.8333, 0.0, 0.4391], ["Si", 0.6667, 0.1667, 0.4391], ["Si", 0.8333, 0.5, 0.4391], ["Si", 0.0, 0.8333, 0.4391], ["Si", 0.0, 0.3333, 0.4391], ["C", 1.0, 0.5, 0.4253], ["C", 0.1667, 0.8333, 0.4253], ["C", 0.0, 0.0, 0.4253], ["C", 0.1667, 0.3333, 0.4253], ["C", 0.3333, 0.6667, 0.4253], ["C", 0.3333, 0.1667, 0.4253], ["C", 0.5, 0.5, 0.4253], ["C", 0.6667, 0.8333, 0.4253], ["C", 0.5, 1.0, 0.4253], ["C", 0.6667, 0.3333, 0.4253], ["C", 0.8333, 0.6667, 0.4253], ["C", 0.8333, 0.1667, 0.4253], ["Si", 1.0, 0.5, 0.3834], ["Si", 0.1667, 0.8333, 0.3834], ["Si", 0.0, 0.0, 0.3834], ["Si", 0.1667, 0.3333, 0.3834], ["Si", 0.3333, 0.6667, 0.3834], ["Si", 0.3333, 0.1667, 0.3834], ["Si", 0.5, 0.5, 0.3834], ["Si", 0.6667, 0.8333, 0.3834], ["Si", 0.5, 1.0, 0.3834], ["Si", 0.6667, 0.3333, 0.3834], ["Si", 0.8333, 0.6667, 0.3834], ["Si", 0.8333, 0.1667, 0.3834], ["C", 0.1667, 0.6667, 0.3694], ["C", 0.3333, 0.0, 0.3694], ["C", 0.1667, 0.1667, 0.3694], ["C", 0.3333, 0.5, 0.3694], ["C", 0.5, 0.8333, 0.3694], ["C", 0.5, 0.3333, 0.3694], ["C", 0.6667, 0.6667, 0.3694], ["C", 0.8333, 0.0, 0.3694], ["C", 0.6667, 0.1667, 0.3694], ["C", 0.8333, 0.5, 0.3694], ["C", 0.0, 0.8333, 0.3694], ["C", 0.0, 0.3333, 0.3694], ["H", 0.1667, 0.6667, 0.3458], ["H", 0.3333, 0.0, 0.3458], ["H", 0.1667, 0.1667, 0.3458], ["H", 0.3333, 0.5, 0.3458], ["H", 0.5, 0.8333, 0.3458], ["H", 0.5, 0.3333, 0.3458], ["H", 0.6667, 0.6667, 0.3458], ["H", 0.8333, 0.0, 0.3458], ["H", 0.6667, 0.1667, 0.3458], ["H", 0.8333, 0.5, 0.3458], ["H", 0.0, 0.8333, 0.3458], ["H", 0.0, 0.3333, 0.3458], ["Si", 0.0015, 0.4986, 0.9997], ["Si", 0.1674, 0.8326, 0.0004], ["Si", 0.9968, 0.998, 0.0011], ["Si", 0.1664, 0.333, 0.0004], ["Si", 0.3305, 0.667, 0.9983], ["Si", 0.3306, 0.166, 0.0005], ["Si", 0.4987, 0.4996, 0.0003], ["Si", 0.6662, 0.8341, 0.9991], ["Si", 0.4974, 0.0029, 0.0004], ["Si", 0.6656, 0.3325, 0.0], ["Si", 0.8333, 0.6694, 0.9988], ["Si", 0.8296, 0.166, 0.0005], ["C", 0.1653, 0.6663, 0.014], ["C", 0.3309, 1.0, 0.0144], ["C", 0.1644, 0.1657, 0.0141], ["C", 0.3319, 0.5007, 0.0134], ["C", 0.4994, 0.8344, 0.0124], ["C", 0.4985, 0.3321, 0.0136], ["C", 0.6669, 0.6681, 0.0136], ["C", 0.8313, 1.0, 0.0137], ["C", 0.6655, 0.1669, 0.0145], ["C", 0.8336, 0.5017, 0.0123], ["C", 0.9998, 0.8329, 0.0134], ["C", 0.9982, 0.3314, 0.0138], ["Si", 0.1665, 0.6665, 0.0555], ["Si", 0.3328, 0.9999, 0.0559], ["Si", 0.1663, 0.1665, 0.0558], ["Si", 0.3329, 0.5004, 0.0553], ["Si", 0.4999, 0.8332, 0.055], ["Si", 0.4997, 0.3327, 0.0555], ["Si", 0.6669, 0.6671, 0.0554], ["Si", 0.8326, 0.9999, 0.0557], ["Si", 0.6664, 0.1666, 0.0559], ["Si", 0.8335, 0.5007, 0.055], ["Si", 0.9998, 0.8328, 0.0556], ["Si", 0.9997, 0.333, 0.0556], ["C", 0.1667, 0.5, 0.0695], ["C", 0.3333, 0.8333, 0.0695], ["C", 0.1667, 1.0, 0.0695], ["C", 0.3333, 0.3333, 0.0695], ["C", 0.5, 0.6667, 0.0695], ["C", 0.5, 0.1667, 0.0695], ["C", 0.6667, 0.5, 0.0695], ["C", 0.8333, 0.8333, 0.0695], ["C", 0.6667, 1.0, 0.0695], ["C", 0.8333, 0.3333, 0.0695], ["C", 0.0, 0.6667, 0.0695], ["C", 0.0, 0.1667, 0.0695], ["Si", 0.1667, 0.5, 0.1114], ["Si", 0.3333, 0.8333, 0.1114], ["Si", 0.1667, 1.0, 0.1114], ["Si", 0.3333, 0.3333, 0.1114], ["Si", 0.5, 0.6667, 0.1114], ["Si", 0.5, 0.1667, 0.1114], ["Si", 0.6667, 0.5, 0.1114], ["Si", 0.8333, 0.8333, 0.1114], ["Si", 0.6667, 1.0, 0.1114], ["Si", 0.8333, 0.3333, 0.1114], ["Si", 0.0, 0.6667, 0.1114], ["Si", 0.0, 0.1667, 0.1114], ["C", 0.1667, 0.6667, 0.1253], ["C", 0.3333, 0.0, 0.1253], ["C", 0.1667, 0.1667, 0.1253], ["C", 0.3333, 0.5, 0.1253], ["C", 0.5, 0.8333, 0.1253], ["C", 0.5, 0.3333, 0.1253], ["C", 0.6667, 0.6667, 0.1253], ["C", 0.8333, 0.0, 0.1253], ["C", 0.6667, 0.1667, 0.1253], ["C", 0.8333, 0.5, 0.1253], ["C", 0.0, 0.8333, 0.1253], ["C", 0.0, 0.3333, 0.1253], ["Si", 0.1667, 0.6667, 0.1671], ["Si", 0.3333, 0.0, 0.1671], ["Si", 0.1667, 0.1667, 0.1671], ["Si", 0.3333, 0.5, 0.1671], ["Si", 0.5, 0.8333, 0.1671], ["Si", 0.5, 0.3333, 0.1671], ["Si", 0.6667, 0.6667, 0.1671], ["Si", 0.8333, 0.0, 0.1671], ["Si", 0.6667, 0.1667, 0.1671], ["Si", 0.8333, 0.5, 0.1671], ["Si", 0.0, 0.8333, 0.1671], ["Si", 0.0, 0.3333, 0.1671], ["C", 1.0, 0.5, 0.1809], ["C", 0.1667, 0.8333, 0.1809], ["C", 0.0, 0.0, 0.1809], ["C", 0.1667, 0.3333, 0.1809], ["C", 0.3333, 0.6667, 0.1809], ["C", 0.3333, 0.1667, 0.1809], ["C", 0.5, 0.5, 0.1809], ["C", 0.6667, 0.8333, 0.1809], ["C", 0.5, 1.0, 0.1809], ["C", 0.6667, 0.3333, 0.1809], ["C", 0.8333, 0.6667, 0.1809], ["C", 0.8333, 0.1667, 0.1809], ["Si", 1.0, 0.5, 0.2228], ["Si", 0.1667, 0.8333, 0.2228], ["Si", 0.0, 0.0, 0.2228], ["Si", 0.1667, 0.3333, 0.2228], ["Si", 0.3333, 0.6667, 0.2228], ["Si", 0.3333, 0.1667, 0.2228], ["Si", 0.5, 0.5, 0.2228], ["Si", 0.6667, 0.8333, 0.2228], ["Si", 0.5, 1.0, 0.2228], ["Si", 0.6667, 0.3333, 0.2228], ["Si", 0.8333, 0.6667, 0.2228], ["Si", 0.8333, 0.1667, 0.2228], ["C", 0.1667, 0.6667, 0.2367], ["C", 0.3333, 0.0, 0.2367], ["C", 0.1667, 0.1667, 0.2367], ["C", 0.3333, 0.5, 0.2367], ["C", 0.5, 0.8333, 0.2367], ["C", 0.5, 0.3333, 0.2367], ["C", 0.6667, 0.6667, 0.2367], ["C", 0.8333, 0.0, 0.2367], ["C", 0.6667, 0.1667, 0.2367], ["C", 0.8333, 0.5, 0.2367], ["C", 0.0, 0.8333, 0.2367], ["C", 0.0, 0.3333, 0.2367], ["H", 0.1667, 0.6667, 0.2604], ["H", 0.3333, 0.0, 0.2604], ["H", 0.1667, 0.1667, 0.2604], ["H", 0.3333, 0.5, 0.2604], ["H", 0.5, 0.8333, 0.2604], ["H", 0.5, 0.3333, 0.2604], ["H", 0.6667, 0.6667, 0.2604], ["H", 0.8333, 0.0, 0.2604], ["H", 0.6667, 0.1667, 0.2604], ["H", 0.8333, 0.5, 0.2604], ["H", 0.0, 0.8333, 0.2604], ["H", 0.0, 0.3333, 0.2604], ["O", 0.5578, 0.8178, 0.8734], ["Ga", 0.1449, 0.1499, 0.9427], ["Ti", 0.3397, 0.0116, 0.9373], ["O", 0.13, 0.2338, 0.8117], ["Ga", 0.9659, 0.5145, 0.8967], ["O", 0.0245, 0.7255, 0.8043], ["O", 0.5061, 0.5027, 0.9649], ["Ga", 0.4674, 0.1477, 0.8345], ["O", 0.4975, 0.9985, 0.6408], ["O", 0.6803, 0.8337, 0.6445], ["O", 0.4001, 0.5382, 0.8399], ["O", 0.3383, 0.2318, 0.6947], ["Ga", 0.5853, 0.5121, 0.7677], ["O", 0.0185, 0.493, 0.9637], ["Ga", 0.0447, 0.7569, 0.7573], ["O", 0.1752, 0.5468, 0.8066], ["O", 0.7809, 0.2627, 0.7452], ["Ga", 0.9856, 0.826, 0.9323], ["O", 0.6029, 0.6024, 0.9073], ["O", 0.0104, 0.4965, 0.6429], ["O", 0.1649, 0.0038, 0.9213], ["O", 0.9892, 0.9934, 0.964], ["Ga", 0.5257, 0.7984, 0.7667], ["Ga", 0.0265, 0.3493, 0.9377], ["O", 0.5383, 0.1147, 0.7994], ["O", 0.0702, 0.0172, 0.6951], ["Ti", 0.3297, 0.2214, 0.7344], ["Ga", 0.4017, 0.5557, 0.7208], ["O", 0.6667, 0.3286, 0.6425], ["O", 0.7951, 0.9289, 0.7077], ["O", 0.4589, 0.8154, 0.6928], ["Ga", 0.6957, 0.7576, 0.8842], ["O", 0.4173, 0.4149, 0.7417], ["O", 0.1708, 0.3886, 0.7654], ["O", 0.1651, 0.0885, 0.7591], ["O", 0.6056, 0.6909, 0.7541], ["Ga", 0.7905, 0.2986, 0.6647], ["O", 0.8557, 0.2175, 0.8025], ["O", 0.8474, 0.8689, 0.9119], ["O", 0.9653, 0.5369, 0.857], ["O", 0.8729, 0.6516, 0.6407], ["Ga", 0.2729, 0.4259, 0.8067], ["O", 0.1742, 0.8342, 0.9635], ["O", 0.4433, 0.4217, 0.7974], ["O", 0.3372, 0.6695, 0.7427], ["O", 0.9423, 0.9358, 0.8116], ["O", 0.322, 0.6711, 0.9628], ["Ga", 0.1799, 0.5094, 0.6617], ["Ga", 0.3677, 0.0261, 0.7768], ["O", 0.0887, 0.7765, 0.7131], ["Ga", 0.4304, 0.7291, 0.8411], ["O", 0.8436, 0.1871, 0.6427], ["Ga", 0.2197, 0.0233, 0.6717], ["Ga", 0.8828, 0.9105, 0.6728], ["O", 0.8355, 0.3371, 0.9149], ["O", 0.6812, 0.8363, 0.9621], ["O", 0.2885, 0.0549, 0.8124], ["Ti", 0.6791, 0.2029, 0.936], ["Ga", 0.5167, 0.7104, 0.6662], ["O", 0.4908, 0.0251, 0.9645], ["Ga", 0.7406, 0.7084, 0.7217], ["Ga", 0.0016, 0.2317, 0.7811], ["O", 0.868, 0.461, 0.6915], ["Ga", 0.7007, 0.155, 0.7797], ["O", 0.1598, 0.3181, 0.9637], ["Ga", 0.8242, 0.0072, 0.9357], ["Ga", 0.995, 0.9974, 0.733], ["O", 0.2776, 0.4578, 0.6899], ["Ga", 0.8282, 0.4404, 0.7319], ["Ti", 0.9789, 0.6591, 0.6735], ["O", 0.315, 0.1693, 0.6424], ["O", 0.1752, 0.3439, 0.6415], ["Ti", 0.5069, 0.9501, 0.8928], ["O", 0.022, 0.6866, 0.9167], ["O", 0.6754, 0.0285, 0.9162], ["O", 0.9347, 0.1235, 0.7463], ["O", 0.8192, 0.1613, 0.9634], ["O", 0.3412, 0.9763, 0.6948], ["O", 0.7169, 0.5248, 0.7386], ["Ga", 0.5154, 0.9997, 0.6793], ["O", 0.3352, 0.8547, 0.9157], ["O", 0.4495, 0.1683, 0.7482], ["Ti", 0.5607, 0.5022, 0.833], ["O", 0.9965, 0.9973, 0.6414], ["O", 0.1609, 0.6367, 0.687], ["O", 0.3475, 0.6594, 0.6418], ["O", 0.4866, 0.4994, 0.6433], ["O", 0.3118, 0.1541, 0.9638], ["O", 0.4862, 0.7974, 0.8044], ["Ti", 0.1033, 0.6413, 0.8308], ["Ga", 0.8606, 0.7443, 0.8154], ["O", 0.1274, 0.51, 0.9123], ["O", 0.2513, 0.8497, 0.7591], ["O", 0.9098, 0.8142, 0.7504], ["O", 0.5019, 0.1331, 0.9149], ["O", 0.6921, 0.1407, 0.6928], ["O", 0.1525, 0.8439, 0.6466], ["O", 0.4927, 0.0367, 0.861], ["O", 0.7068, 0.5709, 0.8014], ["O", 0.53, 0.333, 0.8462], ["O", 0.8331, 0.688, 0.9617], ["Ga", 0.1262, 0.0636, 0.803], ["O", 0.002, 0.1736, 0.9215], ["Ga", 0.7646, 0.0816, 0.7244], ["Ga", 0.1826, 0.6733, 0.9386], ["Ga", 0.647, 0.6517, 0.9449], ["O", 0.0041, 0.5633, 0.7534], ["O", 0.6193, 0.986, 0.7538], ["O", 0.67, 0.3213, 0.9639], ["Ti", 0.2665, 0.7884, 0.7123], ["Ga", 0.3344, 0.3455, 0.6638], ["O", 0.2687, 0.7438, 0.8501], ["Ga", 0.1635, 0.5547, 0.7651], ["O", 0.8581, 0.7332, 0.6887], ["O", 0.5668, 0.6342, 0.6978], ["O", 0.7275, 0.6871, 0.849]]}, "definitions": "The barrier for holes is the channel's valence edge less the insulator's, and that for electrons is the insulator's conduction edge less the channel's. By our own rule, the glass's valence edge passes over one filled level for every 20 anions, which in oxides usually puts it 0.2 to 0.7 eV under the highest, and with nitrogen can put it further. Its conduction edge passes over up to as many empty levels that are spread over fewer than ten atoms.", "run_times": ["r²SCAN and HSE06 on the channel's crystal (8 atoms): 8 s on 16 vCPUs (Intel Xeon).", "melt, quench and vibrations of the glass with PET-MAD, 6 runs (117 atoms): 940 to 2,335 s each on 4 vCPUs (AMD EPYC, Intel Xeon).", "r²SCAN relaxation of the glass in the DFT code, 6 runs (117 atoms): 275 to 607 s each on 16 vCPUs (Intel Xeon).", "levels of the glass in the DFT code, once with HSE06 and twice with dielectric-dependent PBE0, 6 runs (117 atoms): 354 to 518 s each on 16 vCPUs (AMD EPYC, Intel Xeon).", "melt and quench of the insulator on the channel with PET-MAD, 10 runs (284 atoms): 1,188 to 1,996 s each on 16 vCPUs (AMD EPYC).", "r²SCAN relaxation of the stack in the DFT code, 10 runs (380 atoms): 210 to 514 s each on 16 vCPUs (Intel Xeon)."]}